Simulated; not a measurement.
{"formula": "Cu4O(PO4)2", "space_group": "P-1", "property": "infrared spectrum", "method": {"name": "r²SCAN, from the harmonic vibrations at Γ and the Born charges, with those charges from Berry phases, and with the electronic permittivity in HSE06", "program": "dft", "known_error": "In our tests of r²SCAN on 200 measured infrared and Raman lines of 41 crystals, half of the frequencies were within 1.6% and nine in ten within 7%, soft ones worst, but no intensity was compared with a measurement; none of those tests was on a magnet."}, "notes": ["In our tests HSE06's electronic permittivity was 5% below the measured one in MnO, and 7 to 25% below PBEsol+U's in four oxides.", "By symmetry, the optical modes are 45Ag, seen in Raman spectra alone; and 42Au, seen in infrared spectra alone.", "Only a few kinds of bond are examined in naming a mode's motion, so it may also stretch others.", "The lines are at their harmonic, transverse frequencies. Stability away from Γ wasn't calculated. Intensities are areas, averaged over directions and for a mole of the formula as it's written. A relative one has the largest as 100, and is null where symmetry forbids the line. Only the main shares of the kinetic energy are given.", "The remaining notes are on the crystal's structure and ground state.", "r²SCAN can choose the wrong magnetic order, or give one to a crystal that really has none."], "caution": "Some of these results are doubtful; see the notes after them.", "values": {"infrared_active_lines": 42, "strongest_line_cm-1": 1065, "its_intensity_km_per_mol": 1808, "total_intensity_km_per_mol": 10860, "highest_polar_longitudinal_frequency_cm-1": 1178, "lines": [{"frequency_cm-1": 42, "symmetry": "Au", "relative_intensity": 3, "raman_active": false, "kinetic_energy": "Cu 84%"}, {"frequency_cm-1": 48, "symmetry": "Ag", "relative_intensity": null, "raman_active": true, "kinetic_energy": "Cu 86%"}, {"frequency_cm-1": 66, "symmetry": "Ag", "relative_intensity": null, "raman_active": true, "kinetic_energy": "Cu 86%"}, {"frequency_cm-1": 80, "symmetry": "Ag", "relative_intensity": null, "raman_active": true, "kinetic_energy": "O 48%, Cu 45%"}, {"frequency_cm-1": 94, "symmetry": "Ag", "relative_intensity": null, "raman_active": true, "kinetic_energy": "Cu 66%, O 24%"}, {"frequency_cm-1": 94, "symmetry": "Au", "relative_intensity": 5, "raman_active": false, "kinetic_energy": "Cu 82%, O 16%"}, {"frequency_cm-1": 101, "symmetry": "Ag", "relative_intensity": null, "raman_active": true, "kinetic_energy": "Cu 68%, O 26%"}, {"frequency_cm-1": 109, "symmetry": "Ag", "relative_intensity": null, "raman_active": true, "kinetic_energy": "Cu 66%, O 26%"}, {"frequency_cm-1": 115, "symmetry": "Au", "relative_intensity": 2, "raman_active": false, "kinetic_energy": "Cu 77%, O 20%"}, {"frequency_cm-1": 127, "symmetry": "Ag", "relative_intensity": null, "raman_active": true, "kinetic_energy": "O 49%, Cu 47%"}, {"frequency_cm-1": 129, "symmetry": "Au", "relative_intensity": 3, "raman_active": false, "kinetic_energy": "O 65%, Cu 29%"}, {"frequency_cm-1": 142, "symmetry": "Ag", "relative_intensity": null, "raman_active": true, "kinetic_energy": "Cu 55%, O 38%"}, {"frequency_cm-1": 145, "symmetry": "Au", "relative_intensity": 0, "raman_active": false, "kinetic_energy": "Cu 46%, O 45%"}, {"frequency_cm-1": 146, "symmetry": "Ag", "relative_intensity": null, "raman_active": true, "kinetic_energy": "O 64%, Cu 24%"}, {"frequency_cm-1": 150, "symmetry": "Au", "relative_intensity": 6, "raman_active": false, "kinetic_energy": "Cu 48%, O 46%"}, {"frequency_cm-1": 157, "symmetry": "Ag", "relative_intensity": null, "raman_active": true, "kinetic_energy": "Cu 53%, O 41%"}, {"frequency_cm-1": 162, "symmetry": "Au", "relative_intensity": 7, "raman_active": false, "kinetic_energy": "Cu 51%, O 45%"}, {"frequency_cm-1": 163, "symmetry": "Ag", "relative_intensity": null, "raman_active": true, "kinetic_energy": "O 67%, Cu 26%"}, {"frequency_cm-1": 170, "symmetry": "Au", "relative_intensity": 4, "raman_active": false, "kinetic_energy": "O 50%, Cu 45%"}, {"frequency_cm-1": 177, "symmetry": "Au", "relative_intensity": 0, "raman_active": false, "kinetic_energy": "Cu 56%, O 39%"}, {"frequency_cm-1": 179, "symmetry": "Ag", "relative_intensity": null, "raman_active": true, "kinetic_energy": "Cu 64%, O 30%"}, {"frequency_cm-1": 184, "symmetry": "Au", "relative_intensity": 2, "raman_active": false, "kinetic_energy": "O 48%, Cu 32%, P 20%"}, {"frequency_cm-1": 197, "symmetry": "Ag", "relative_intensity": null, "raman_active": true, "kinetic_energy": "Cu 68%, O 26%"}, {"frequency_cm-1": 198, "symmetry": "Au", "relative_intensity": 0, "raman_active": false, "kinetic_energy": "Cu 60%, O 38%"}, {"frequency_cm-1": 201, "symmetry": "Ag", "relative_intensity": null, "raman_active": true, "kinetic_energy": "O 45%, Cu 43%"}, {"frequency_cm-1": 207, "symmetry": "Ag", "relative_intensity": null, "raman_active": true, "kinetic_energy": "O 59%, Cu 27%"}, {"frequency_cm-1": 210, "symmetry": "Au", "relative_intensity": 0, "raman_active": false, "kinetic_energy": "Cu 59%, O 35%"}, {"frequency_cm-1": 216, "symmetry": "Au", "relative_intensity": 0, "raman_active": false, "kinetic_energy": "O 49%, Cu 38%"}, {"frequency_cm-1": 232, "symmetry": "Ag", "relative_intensity": null, "raman_active": true, "kinetic_energy": "Cu 65%, O 30%"}, {"frequency_cm-1": 246, "symmetry": "Au", "relative_intensity": 5, "raman_active": false, "kinetic_energy": "O 72%, Cu 19%"}, {"frequency_cm-1": 246, "symmetry": "Ag", "relative_intensity": null, "raman_active": true, "kinetic_energy": "Cu 50%, O 42%"}, {"frequency_cm-1": 259, "symmetry": "Ag", "relative_intensity": null, "raman_active": true, "kinetic_energy": "O 72%, Cu 23%"}, {"frequency_cm-1": 263, "symmetry": "Au", "relative_intensity": 4, "raman_active": false, "kinetic_energy": "O 57%, Cu 37%"}, {"frequency_cm-1": 275, "symmetry": "Ag", "relative_intensity": null, "raman_active": true, "kinetic_energy": "O 75%, Cu 17%"}, {"frequency_cm-1": 280, "symmetry": "Au", "relative_intensity": 9, "raman_active": false, "kinetic_energy": "O 55%, Cu 42%"}, {"frequency_cm-1": 297, "symmetry": "Au", "relative_intensity": 3, "raman_active": false, "kinetic_energy": "Cu 71%, O 26%"}, {"frequency_cm-1": 302, "symmetry": "Ag", "relative_intensity": null, "raman_active": true, "kinetic_energy": "O 62%, Cu 23%, P 15%", "motion": "stretches Cu–O"}, {"frequency_cm-1": 307, "symmetry": "Ag", "relative_intensity": null, "raman_active": true, "kinetic_energy": "O 42%, Cu 41%, P 16%"}, {"frequency_cm-1": 316, "symmetry": "Au", "relative_intensity": 11, "raman_active": false, "kinetic_energy": "O 66%, Cu 22%", "motion": "stretches Cu–O"}, {"frequency_cm-1": 341, "symmetry": "Au", "relative_intensity": 8, "raman_active": false, "kinetic_energy": "O 67%, Cu 20%"}, {"frequency_cm-1": 349, "symmetry": "Ag", "relative_intensity": null, "raman_active": true, "kinetic_energy": "O 55%, Cu 35%"}, {"frequency_cm-1": 371, "symmetry": "Au", "relative_intensity": 7, "raman_active": false, "kinetic_energy": "O 71%, Cu 23%", "motion": "stretches Cu–O"}, {"frequency_cm-1": 372, "symmetry": "Ag", "relative_intensity": null, "raman_active": true, "kinetic_energy": "O 66%, Cu 25%", "motion": "stretches Cu–O"}, {"frequency_cm-1": 377, "symmetry": "Ag", "relative_intensity": null, "raman_active": true, "kinetic_energy": "O 68%, Cu 26%", "motion": "stretches Cu–O"}, {"frequency_cm-1": 388, "symmetry": "Au", "relative_intensity": 5, "raman_active": false, "kinetic_energy": "O 68%, Cu 18%", "motion": "stretches Cu–O"}, {"frequency_cm-1": 407, "symmetry": "Ag", "relative_intensity": null, "raman_active": true, "kinetic_energy": "O 84%", "motion": "bends PO₄ groups"}, {"frequency_cm-1": 408, "symmetry": "Au", "relative_intensity": 0, "raman_active": false, "kinetic_energy": "O 83%", "motion": "bends PO₄ groups"}, {"frequency_cm-1": 420, "symmetry": "Ag", "relative_intensity": null, "raman_active": true, "kinetic_energy": "O 84%", "motion": "bends PO₄ groups"}, {"frequency_cm-1": 427, "symmetry": "Au", "relative_intensity": 2, "raman_active": false, "kinetic_energy": "O 91%", "motion": "bends PO₄ groups"}, {"frequency_cm-1": 450, "symmetry": "Ag", "relative_intensity": null, "raman_active": true, "kinetic_energy": "O 89%", "motion": "bends PO₄ groups"}, {"frequency_cm-1": 465, "symmetry": "Au", "relative_intensity": 1, "raman_active": false, "kinetic_energy": "O 82%", "motion": "bends PO₄ groups"}, {"frequency_cm-1": 476, "symmetry": "Ag", "relative_intensity": null, "raman_active": true, "kinetic_energy": "O 90%", "motion": "bends PO₄ groups"}, {"frequency_cm-1": 479, "symmetry": "Au", "relative_intensity": 7, "raman_active": false, "kinetic_energy": "O 83%", "motion": "stretches Cu–O"}, {"frequency_cm-1": 484, "symmetry": "Ag", "relative_intensity": null, "raman_active": true, "kinetic_energy": "O 85%", "motion": "stretches Cu–O"}, {"frequency_cm-1": 494, "symmetry": "Au", "relative_intensity": 1, "raman_active": false, "kinetic_energy": "O 82%", "motion": "bends PO₄ groups"}, {"frequency_cm-1": 521, "symmetry": "Au", "relative_intensity": 1, "raman_active": false, "kinetic_energy": "O 83%", "motion": "stretches Cu–O"}, {"frequency_cm-1": 543, "symmetry": "Ag", "relative_intensity": null, "raman_active": true, "kinetic_energy": "O 71%, P 26%", "motion": "bends PO₄ groups"}, {"frequency_cm-1": 550, "symmetry": "Au", "relative_intensity": 5, "raman_active": false, "kinetic_energy": "O 79%, P 16%", "motion": "bends PO₄ groups"}, {"frequency_cm-1": 553, "symmetry": "Ag", "relative_intensity": null, "raman_active": true, "kinetic_energy": "O 84%", "motion": "stretches Cu–O"}, {"frequency_cm-1": 566, "symmetry": "Au", "relative_intensity": 12, "raman_active": false, "kinetic_energy": "O 77%, P 18%", "motion": "bends PO₄ groups"}, {"frequency_cm-1": 570, "symmetry": "Ag", "relative_intensity": null, "raman_active": true, "kinetic_energy": "O 79%, P 19%", "motion": "bends PO₄ groups"}, {"frequency_cm-1": 575, "symmetry": "Au", "relative_intensity": 19, "raman_active": false, "kinetic_energy": "O 77%, P 18%", "motion": "bends PO₄ groups"}, {"frequency_cm-1": 579, "symmetry": "Ag", "relative_intensity": null, "raman_active": true, "kinetic_energy": "O 77%, P 21%", "motion": "bends PO₄ groups"}, {"frequency_cm-1": 583, "symmetry": "Au", "relative_intensity": 7, "raman_active": false, "kinetic_energy": "O 77%, P 21%", "motion": "bends PO₄ groups"}, {"frequency_cm-1": 588, "symmetry": "Ag", "relative_intensity": null, "raman_active": true, "kinetic_energy": "O 85%", "motion": "stretches Cu–O"}, {"frequency_cm-1": 592, "symmetry": "Au", "relative_intensity": 27, "raman_active": false, "kinetic_energy": "O 81%", "motion": "stretches Cu–O"}, {"frequency_cm-1": 599, "symmetry": "Ag", "relative_intensity": null, "raman_active": true, "kinetic_energy": "O 75%, P 23%", "motion": "bends PO₄ groups"}, {"frequency_cm-1": 602, "symmetry": "Au", "relative_intensity": 9, "raman_active": false, "kinetic_energy": "O 77%, P 20%", "motion": "bends PO₄ groups"}, {"frequency_cm-1": 611, "symmetry": "Ag", "relative_intensity": null, "raman_active": true, "kinetic_energy": "O 81%", "motion": "bends PO₄ groups"}, {"frequency_cm-1": 625, "symmetry": "Ag", "relative_intensity": null, "raman_active": true, "kinetic_energy": "O 79%, P 17%", "motion": "bends PO₄ groups"}, {"frequency_cm-1": 628, "symmetry": "Au", "relative_intensity": 13, "raman_active": false, "kinetic_energy": "O 80%, P 16%", "motion": "bends PO₄ groups"}, {"frequency_cm-1": 882, "symmetry": "Ag", "relative_intensity": null, "raman_active": true, "kinetic_energy": "O 72%, P 28%", "motion": "stretches P–O antisymmetrically"}, {"frequency_cm-1": 890, "symmetry": "Au", "relative_intensity": 39, "raman_active": false, "kinetic_energy": "O 76%, P 24%", "motion": "stretches P–O"}, {"frequency_cm-1": 936, "symmetry": "Au", "relative_intensity": 33, "raman_active": false, "kinetic_energy": "O 76%, P 24%", "motion": "stretches P–O"}, {"frequency_cm-1": 960, "symmetry": "Ag", "relative_intensity": null, "raman_active": true, "kinetic_energy": "O 90%", "motion": "stretches P–O"}, {"frequency_cm-1": 968, "symmetry": "Au", "relative_intensity": 23, "raman_active": false, "kinetic_energy": "O 81%, P 19%", "motion": "stretches P–O"}, {"frequency_cm-1": 969, "symmetry": "Ag", "relative_intensity": null, "raman_active": true, "kinetic_energy": "O 88%", "motion": "stretches P–O"}, {"frequency_cm-1": 978, "symmetry": "Au", "relative_intensity": 48, "raman_active": false, "kinetic_energy": "O 74%, P 26%", "motion": "stretches P–O"}, {"frequency_cm-1": 993, "symmetry": "Ag", "relative_intensity": null, "raman_active": true, "kinetic_energy": "O 61%, P 39%", "motion": "stretches P–O antisymmetrically"}, {"frequency_cm-1": 1006, "symmetry": "Au", "relative_intensity": 59, "raman_active": false, "kinetic_energy": "O 69%, P 31%", "motion": "stretches P–O antisymmetrically"}, {"frequency_cm-1": 1013, "symmetry": "Ag", "relative_intensity": null, "raman_active": true, "kinetic_energy": "O 60%, P 40%", "motion": "stretches P–O antisymmetrically"}, {"frequency_cm-1": 1024, "symmetry": "Ag", "relative_intensity": null, "raman_active": true, "kinetic_energy": "O 67%, P 33%", "motion": "stretches P–O antisymmetrically"}, {"frequency_cm-1": 1035, "symmetry": "Ag", "relative_intensity": null, "raman_active": true, "kinetic_energy": "O 65%, P 35%", "motion": "stretches P–O antisymmetrically"}, {"frequency_cm-1": 1037, "symmetry": "Au", "relative_intensity": 57, "raman_active": false, "kinetic_energy": "O 61%, P 38%", "motion": "stretches P–O antisymmetrically"}, {"frequency_cm-1": 1065, "symmetry": "Au", "relative_intensity": 100, "raman_active": false, "kinetic_energy": "O 62%, P 38%", "motion": "stretches P–O antisymmetrically"}, {"frequency_cm-1": 1092, "symmetry": "Ag", "relative_intensity": null, "raman_active": true, "kinetic_energy": "O 57%, P 42%", "motion": "stretches P–O antisymmetrically"}, {"frequency_cm-1": 1095, "symmetry": "Au", "relative_intensity": 53, "raman_active": false, "kinetic_energy": "O 59%, P 41%", "motion": "stretches P–O antisymmetrically"}]}, "structure": {"cell": {"a": 6.252, "b": 7.567, "c": 8.038, "alpha": 99.77, "beta": 112.16, "gamma": 97.9}, "sites": [["Cu", "2i", 0.0898, 0.3778, 0.2393], ["Cu", "2i", 0.1494, 0.8815, 0.5876], ["Cu", "2i", 0.3434, 0.8253, 0.0635], ["Cu", "2i", 0.3876, 0.6076, 0.7601], ["P", "2i", 0.1281, 0.239, 0.8481], ["P", "2i", 0.5003, 0.284, 0.5777], ["O", "2i", 0.0131, 0.0856, 0.6656], ["O", "2i", 0.0203, 0.7735, 0.0372], ["O", "2i", 0.1488, 0.4296, 0.8065], ["O", "2i", 0.2016, 0.776, 0.7971], ["O", "2i", 0.2476, 0.2925, 0.4628], ["O", "2i", 0.3488, 0.7199, 0.537], ["O", "2i", 0.3715, 0.2078, 0.9704], ["O", "2i", 0.383, 0.5312, 0.2641], ["O", "2i", 0.4914, 0.8756, 0.328]], "relaxed_in": "r²SCAN", "starting_structure": "a measured one from the Crystallography Open Database"}, "ground_state": {"method": "r²SCAN", "program": "dft", "energy_above_hull_meV_per_atom": 11, "magnetic_order": "antiferromagnetic"}, "notes_on_the_results": {"notes": ["The Born charges, as means over directions and each element's atoms, are 2.07 for Cu, 4.12 for P and −1.84 for O. A line's dipole needn't follow from the mean Born charges, since their principal values run from 1.12 to 2.73 for Cu and from −3.46 to −0.98 for O.", "The polar mode at 42 cm⁻¹ is so soft that it would need more k-points than we allow.", "The remaining notes are on the crystal's structure and ground state.", "Without a U, the gap in r²SCAN of a compound with moments on an open d shell can be several times too narrow."]}, "run_times": {"this_property": ["r²SCAN finite-difference Γ-point phonons with their ground state (60 atoms, 40 k-points, spin-polarised): 2.5 h on 16 vCPUs (Intel Xeon).", "r²SCAN single point with Berry-phase polarisation, 91 runs (60 atoms, 75 k-points, spin-polarised): 1.8 to 7.7 min each on 16 vCPUs, summing to 5.8 h.", "HSE06 single point (60 atoms, 18 k-points, spin-polarised): 1.9 min on 16 vCPUs (AMD EPYC).", "HSE06 DFPT permittivity and Born charges with their ground state (60 atoms, 18 k-points, further k-points of its own for the field's response, spin-polarised): 1.9 h on 32 vCPUs (Intel Xeon).", "Together these used 196 vCPU-hours."]}}